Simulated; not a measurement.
{"formula": "Zr2Mo3Co", "space_group": "P6_3/mmc", "property": "relaxed structure and formation energy", "method": {"name": "r²SCAN", "program": "dft", "known_error": "On magnetic metals in our tests, it missed measured formation enthalpies by 0.08 eV per atom and volumes by 2% on average. Its competing phases and elements may have used any of our builds. Put on one zero, their energies agreed within 0.13 meV per atom in nine of ten, but about one magnetic run in fifty ended in another state."}, "notes": ["A learned potential took the relaxation's first steps, and DFT finished it. No distortion of lower symmetry was looked for, except any that an order of spins or orbitals brings, so the crystal may be unstable against one.", "The hull is built from a list of measured and predicted phases of these elements, in the same method. Most of those were relaxed by a learned potential and then loosely by DFT, which in a few left the potential's cell as it was.", "In our tests the cohesive energies of 22 transition metals missed by 0.4 eV per atom on average, and a compound carries its elements' errors in proportion.", "The states at the Fermi level are averaged over about 0.1 eV.", "The formation energy is relative to ω-Zr (lower in r²SCAN than its usual form), bcc Mo and ferromagnetic fcc Co (lower in r²SCAN than its usual form).", "The relaxed crystal is itself among the listed phases, one from the Materials Project.", "r²SCAN puts the magnetic metals Cr, Fe and Co too low in energy beside many of their compounds, so one that has been made can seem unstable, most of all where that element is among its competing phases. In our tests, the formation energies of CoSb, Co₂P, Zr₂Co, HfCo₂, FeGe, FeSi and Cr₃Si lay about 0.1 to 0.2 eV per atom above measured ones, but those of Pt's alloys with Cr or Fe (CrPt₃, FePt, FePt₃ and Fe₃Pt) lay about as far below.", "r²SCAN can give a metal moments that are too large, or that the real one lacks, and can choose the wrong order."], "caution": "Some of these results are doubtful; see the notes after them.", "structure": {"cell": {"a": 5.201, "c": 8.808}, "sites": [["Zr", "4f", "1/3", "2/3", 0.061], ["Mo", "6h", 0.832, 0.664, 0.25], ["Co", "2a", 0, 0, 0]], "relaxed_in": "r²SCAN", "before_relaxation": {"source": "a calculated one from the Materials Project", "space_group": "P6_3/mmc", "cell": {"a": 5.255, "c": 8.747}, "sites": [["Zr", "4f", "1/3", "2/3", 0.0593], ["Mo", "6h", 0.8316, 0.6632, 0.25], ["Co", "2a", 0, 0, 0]]}}, "values": {"formation_energy_eV_per_atom": -0.095, "energy_above_hull_meV_per_atom": 76, "cohesive_energy_eV_per_atom": 5.59, "band_gap_eV": 0.0, "states_at_fermi_level_per_eV_per_atom": 0.81, "unenhanced_sommerfeld_coefficient_mJ_per_K2_per_mol_of_atoms": 1.91, "density_g_per_cm3": 8.52, "volume_Å3_per_atom": 17.2, "magnetic_order": "antiferromagnetic", "kind_of_order_is_decided_in_this_method": true, "net_moment_μB_per_formula_unit": 0.0, "dimensions_of_bonding": 3, "is_polar": false, "nearest_neighbours_Å": {"Mo–Mo": 2.58, "Mo–Co": 2.67, "Zr–Co": 3.05}, "neighbours": {"Zr": "3 Co at 3.05 Å, 9 Mo (6 at 3.09 and 3 at 3.12 Å) and 4 Zr (3 at 3.19 and 1 at 3.33 Å)", "Mo": "4 Mo (2 at 2.58 and 2 at 2.62 Å), 2 Co at 2.67 Å and 6 Zr (4 at 3.09 and 2 at 3.12 Å) [icosahedron]", "Co": "6 Mo at 2.67 Å and 6 Zr at 3.05 Å [icosahedron]"}, "lowest_mixture_of_other_formulas": [{"formula": "ZrMo2", "space_group": "Fd-3m", "share_of_atoms": 0.5, "formation_energy_eV_per_atom": -0.13, "structure_is_from": "the Materials Project"}, {"formula": "ZrCo", "space_group": "Pm-3m", "share_of_atoms": 0.333, "formation_energy_eV_per_atom": -0.318, "structure_is_from": "the Materials Project"}, {"formula": "Mo", "share_of_atoms": 0.167}], "energy_above_that_mixture_meV_per_atom": 76}, "notes_on_the_results": {"notes": ["Learned potentials relaxed some other structures of this formula and put them higher, and DFT didn't calculate them, so one may still be lower. The nearest is in space group R-3m, and is estimated to lie about 15 meV per atom higher.", "A non-collinear magnetic order, of which none was calculated, is likely to be lower.", "In its magnetic order, a distortion strains the crystal by up to 0.4%, which is averaged out in the structure that is given."]}, "run_times": {"relaxation_and_ground_state": ["The learned potential PET-OMat, first guess at the structure, which DFT may not use (12 atoms): 10 s on 4 vCPUs (AMD EPYC).", "r²SCAN single point, 6 runs: from 9 s (12 atoms, 75 k-points, spin-polarised) to 2.1 min (24 atoms, 96 k-points, spin-polarised, light settings) on 4 vCPUs, summing to 3.4 min.", "r²SCAN single point, 5 runs (spin-polarised): from 10 s (12 atoms, 600 k-points) to 24 s (24 atoms, 98 k-points, light settings) on 16 vCPUs (AMD EPYC), summing to 90 s.", "r²SCAN single point (24 atoms, 224 k-points, spin-polarised): 4 s on one H100 GPU.", "r²SCAN relaxation, 4 runs (spin-polarised): from 10 s (12 atoms, 245 k-points, 5 steps) to 53 s (24 atoms, 224 k-points, 5 steps) on 16 vCPUs (AMD EPYC), summing to 1.9 min.", "r²SCAN single point with band energies (24 atoms, 224 k-points, bands at 120 k-points, spin-polarised): 56 s on 16 vCPUs (AMD EPYC).", "Together these used 83 vCPU-minutes and 4 s of an H100."]}}